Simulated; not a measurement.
{"formula": "Ag2GaBSe4", "space_group": "I-4", "property": "point defect", "of": {"defect": "Si on B's site"}, "method": {"name": "HSE06 supercell at one k-point, with the atoms held where r²SCAN left them after a search in PBEsol, and corrected for its size", "program": "VASP 6.6.1, with our DFT code for the band gap and the permittivities, and pydefect 0.10.1 for the correction", "known_error": "Twenty donors' levels were 0.13 eV from measured ones on average, but the eight deeper than 0.1 eV were 0.3 off and the worst 1.2."}, "notes": ["Charges from +1 to −1 were calculated, in a supercell of 48 atoms whose images lie 10.6 Å apart. There, at one mean-value k-point, away from Γ, VASP relaxed twelve defect structures with PBEsol, and then, with r²SCAN, the best at each charge that the defect held. A relaxation stops, often at its first step in the second functional, once it is predicted to gain under 4 meV more in the first or 8 meV in the second, and that gain is counted. One that runs out of steps may have up to 50 meV left. The size correction (after Kumagai and Oba) uses a static permittivity of 10.1 to 11.0 by axis.", "Only the nearest neighbours are listed, so longer bonds may be left out.", "A shallow level's depth isn't the hybrid's own, since the model takes its mass and permittivity from the study in r²SCAN.", "The remaining notes are on the crystal's structure and ground state.", "r²SCAN puts Cu's and Ag's filled d levels too high, so such a compound's gap is typically 0.6 to 1.1 eV too narrow, and can close."], "values": {"host_band_gap_eV": 1.93, "stable_charges": [1, 0], "transition_levels": [{"charges": "+1/0", "above_valence_band_eV": 1.92, "below_conduction_band_eV": 0.02, "kind": "shallow donor"}]}, "structure": {"cell": {"a": 5.883, "c": 10.154}, "sites": [["Ag", "2a", 0, 0, 0], ["Ag", "2c", 0, 0.5, 0.25], ["Ga", "2b", 0, 0, 0.5], ["B", "2d", 0, 0.5, 0.75], ["Se", "8g", 0.1935, 0.2786, 0.6366]], "relaxed_in": "r²SCAN", "starting_structure": "a calculated one from the Alexandria database"}, "ground_state": {"method": "r²SCAN", "program": "our DFT code", "energy_above_hull_meV_per_atom": 29, "magnetic_order": "none"}, "notes_on_the_results": {"notes": ["VASP then ran HSE06 on three of the defect's structures and on the perfect cell, with the atoms held. Those are the states that were stable in r²SCAN or might become so, and the hybrid hasn't tested any other charge. The valence-band top is the perfect cell's highest level, moved by r²SCAN's step from its k-point to the true top, and the gap of 1.9 eV is HSE06's by our DFT code.", "As the Fermi level rises through the gap, the defect's charge goes from +1 to 0. (+1/0) is shallow: no deeper state of its electron was found, and a hydrogen-like model with a calculated band mass of 0.14 free-electron masses binds it by roughly 0.017 eV. No negative state was found to be stable in the gap (though the crossing (+1/−1) lies only 0.04 eV inside the conduction band).", "Counting from the valence-band top, the study from r²SCAN's energies, in the same gap, has (+1/−1) at 1.85 eV.", "At a charge of +1, it has 4 Se at 2.26 Å, where B had 4 Se at 2.08 Å."]}, "run_times": {"this_property": ["Our DFT code, r²SCAN single point (8 atoms, 4×4×4 k-mesh): 5 s on 4 vCPUs (AMD EPYC 9R45).", "Our DFT code, HSE06 single point with band energies (8 atoms, 5×5×5 k-mesh, bands at 1 k-point): 82 s on 16 vCPUs (AMD EPYC).", "Our DFT code, r²SCAN single point with band energies (8 atoms, 5×5×5 k-mesh, bands at 4 k-points): 12 s on 4 vCPUs (AMD EPYC).", "Our DFT code, r²SCAN DFPT Γ-point phonons, permittivity and Born charges with their ground state (8 atoms, 128 k-points, 432-point k-mesh for the density and further k-points of its own for the field's response): 77 s on 16 vCPUs (AMD EPYC).", "pydefect, finite-size charge corrections, 14 runs: 2 to 3 s each on 4 vCPUs, summing to 37 s.", "Its runs, timed or not, include those on the perfect crystal, and the semilocal search for the defect's structures."]}}